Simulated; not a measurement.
{"formula": "Lu5Tc2O12", "space_group": "C2/m", "property": "electric field gradients and quadrupole couplings", "method": {"name": "r²SCAN", "program": "dft", "known_error": "In our tests on 74 crystals, none a known magnet or with a U, 83 quadrupole couplings lay typically 10% from the measured ones, but small ones can be far off, and in four salts with nearly degenerate d orbitals Fe's Mössbauer splittings were mostly 1.6 to 3 times too large."}, "notes": ["The gradients are for atoms at rest. Vzz is the tensor's principal value of largest size. A coupling is the size of eQVzz/h, for the isotope's tabulated quadrupole moment Q (Stone, IAEA, INDC(NDS)-0833, 2021). A site's number counts its element's sites in the structure's order.", "Spin–orbit coupling is left out, which can move the gradients at and beside Lu. In our tests it moved some heavy elements' by next to nothing, and Bi's in Bi₂Se₃ by over half.", "The remaining notes are on the crystal's structure and ground state.", "r²SCAN can choose the wrong magnetic order, or give one to a crystal that really has none."], "caution": "Some of these results are doubtful; see the notes after them.", "structure": {"cell": {"a": 12.114, "b": 5.598, "c": 7.311, "beta": 107.83}, "sites": [["Lu", "2a", 0, 0, 0], ["Lu", "4i", 0.3026, 0, 0.1403], ["Lu", "4i", 0.314, 0, 0.6766], ["Tc", "4h", 0, 0.2195, 0.5], ["O", "4i", 0.0025, 0, 0.2954], ["O", "4i", 0.4992, 0, 0.3176], ["O", "8j", 0.1529, 0.252, 0.072], ["O", "8j", 0.1668, 0.2539, 0.5867]], "relaxed_in": "r²SCAN", "starting_structure": "a guess, made by putting other elements into another crystal's structure, and relaxing or resizing it with learned potentials"}, "values": {"sites": {"Lu1": {"Vzz_1e21_V_per_m2": 18.3, "asymmetry": 0.5, "isotope": "175Lu", "quadrupole_coupling_size_MHz": 1543, "highest_NQR_line_MHz": 322}, "Lu2": {"Vzz_1e21_V_per_m2": 7.27, "asymmetry": 0.92, "isotope": "175Lu", "quadrupole_coupling_size_MHz": 614, "highest_NQR_line_MHz": 120}, "Lu3": {"Vzz_1e21_V_per_m2": -9.61, "asymmetry": 0.64, "isotope": "175Lu", "quadrupole_coupling_size_MHz": 811, "highest_NQR_line_MHz": 166}, "Tc": {"Vzz_1e21_V_per_m2": 14.0, "asymmetry": 0.04, "isotope": "99Tc", "quadrupole_coupling_size_MHz": 43.7, "highest_NQR_line_MHz": 7.27}, "O1": {"Vzz_1e21_V_per_m2": -6.38, "asymmetry": 0.64, "Vzz_axis": "at 90° to its shortest bond (to Tc)", "isotope": "17O", "quadrupole_coupling_size_MHz": 3.95, "highest_NQR_line_MHz": 1.11}, "O2": {"Vzz_1e21_V_per_m2": 4.11, "asymmetry": 0.98, "isotope": "17O", "quadrupole_coupling_size_MHz": 2.54, "highest_NQR_line_MHz": 0.675}, "O3": {"Vzz_1e21_V_per_m2": -1.44, "asymmetry": 0.19, "isotope": "17O", "quadrupole_coupling_size_MHz": 0.892, "highest_NQR_line_MHz": 0.266}, "O4": {"Vzz_1e21_V_per_m2": -4.47, "asymmetry": 0.23, "isotope": "17O", "quadrupole_coupling_size_MHz": 2.77, "highest_NQR_line_MHz": 0.822}}}, "ground_state": {"method": "r²SCAN", "program": "dft", "energy_above_hull_meV_per_atom": 0, "magnetic_order": "ferrimagnetic"}, "notes_on_the_results": {"notes": ["By Löwdin's projections, O1's p orbital along the axis of Vzz holds 1.73 electrons, and the two across it 1.57 each on average; O2's p orbital along the axis of Vzz holds 1.59 electrons, and the two across it 1.69 each on average; O4's p orbital along the axis of Vzz holds 1.72 electrons, and the two across it 1.60 each on average. These counts move charge from anions to cations, so they compare only between sites with like neighbours, and to about 0.03 electron. In our tests an imbalance of under 0.2 electron followed the gradient poorly.", "The gradients are those of the magnetic state, whose order, uneven filling of the orbitals or slight distortion can give a site a gradient or an asymmetry that the structure's symmetry forbids. Where it makes a site's atoms differ, the largest is given. Vzz runs from −4.47 to +3.57 at O4 and from −10.3 to +14.0 at Tc. An NQR line leaves out the hyperfine field of that order, which would split it.", "Where the asymmetry is near 1, Vzz's sign and axis say little.", "The remaining notes are on the crystal's structure and ground state.", "In its magnetic order, a distortion shifts atoms by up to 0.04 Å, which is averaged out in the structure that is given.", "Without a U, the gap in r²SCAN of a compound with moments on an open d shell can be several times too narrow."]}, "run_times": {"this_property": ["r²SCAN single point with electric field gradients (19 atoms, 200 k-points, spin-polarised): 44 s on 16 vCPUs (AMD EPYC).", "r²SCAN single point (19 atoms, 200 k-points, spin-polarised): 1.8 min on 16 vCPUs (Intel Xeon).", "Together these used 40 vCPU-minutes."]}}